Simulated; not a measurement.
{"formula": "Na2In2GeS6", "space_group": "Cc", "property": "an insulator's quasiparticle gap, as photoemission measures it", "method": {"name": "a repeat of G₀W₀, starting from the crystal as relaxed in r²SCAN+rVV10", "program": "VASP 6.6.1", "settings": {"start": "r²SCAN"}, "as_run": ["G₀W₀ was repeated only on a coarser k-mesh and with the smaller bases, with no estimate of the repeat's own error. The corrections for finer meshes and for the largest basis are our DFT code's in both results, and are unchecked."], "by_quantity": ["band gap, least direct gap: G₀W₀ from r²SCAN"], "the_first_calculation_in_general": "One step of many-body perturbation theory corrects a starting functional's band edges for screened exchange and correlation. Excitons, phonons and spin–orbit coupling, which usually lower absorption edges, are left out. Started from r²SCAN it averaged 0.1 eV above 24 simple solids' measured gaps, and started from HSE06 0.3, scattering by 0.2. From r²SCAN, shallow filled d levels left gaps too narrow, by 1.4 eV in CuCl and 0.5 in ZnO, probably partly because our basis is incomplete. Our DFT code calculates the quasiparticle levels. Our own scripts extrapolate them in plane waves and k-points, interpolate the corrections onto the crystal's denser bands, and for heavy atoms may estimate spin–orbit coupling from its effect in r²SCAN."}, "notes": ["VASP repeated G₀W₀ from r²SCAN on the ground state's structure, with its own PAW files, on 2 k-points. VASP also repeated the runs that extrapolate the basis, up to a cutoff of 165 eV in the screening, on a coarse mesh. The corrections for finer meshes and higher cutoffs are our DFT code's."], "caution": "Some of these results are doubtful; see the notes after them.", "values": {"band_gap_by_G₀W₀_from_r²SCAN_in_eV": 4.05, "least_direct_gap_by_G₀W₀_from_r²SCAN_in_eV": 4.05, "excess_of_the_least_direct_gap_over_the_band_gap_by_G₀W₀_from_r²SCAN_in_eV": 0}, "structure": {"cell": {"a": 12.164, "b": 7.771, "c": 12.294, "beta": 109.05}, "sites": [["Na", "4a", 0, 0.0754, 0], ["Na", "4a", 0.2203, 0.3023, 0.6684], ["In", "4a", 0.0396, 0.4184, 0.3131], ["In", "4a", 0.3543, 0.0649, 0.0073], ["Ge", "4a", 0.2927, 0.2241, 0.2538], ["S", "4a", 0.02, 0.2758, 0.4832], ["S", "4a", 0.2156, 0.0022, 0.8099], ["S", "4a", 0.2173, 0.2526, 0.0655], ["S", "4a", 0.251, 0.4558, 0.3399], ["S", "4a", 0.4169, 0.1965, 0.626], ["S", "4a", 0.4843, 0.2294, 0.3021]], "relaxed_in": "r²SCAN+rVV10", "starting_structure": "a measured one from the Crystallography Open Database"}, "notes_on_the_results": {"notes": ["Band gap by G₀W₀: 4.05 eV with VASP's runs in place of those of our DFT code, against 4.09 from our DFT code alone.", "G₀W₀ was repeated only on a coarser k-mesh and with the smaller bases, with no estimate of the repeat's own error. The corrections for finer meshes and for the largest basis are our DFT code's in both results, and are unchecked."]}, "run_times": {"this_calculation": ["VASP, G₀W₀@r²SCAN quasiparticle energies with their ground state (22 atoms, 2 k-points, 1,360 bands, 100 eV screening cutoff): 32 min on 16 vCPUs (AMD EPYC).", "VASP, G₀W₀@r²SCAN quasiparticle energies with their ground state, 2 runs (22 atoms, 2 k-points): 14 min (1,440 bands, 105 eV screening cutoff) and 4.6 h (2,760 bands, 165 eV screening cutoff) on 60 vCPUs.", "Together these used 300 vCPU-hours."]}}